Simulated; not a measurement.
{"formula": "Be2Sn2As3P", "space_group": "C2", "property": "point defect", "of": {"defect": "As vacancy", "site": ["As", "2a", 0, 0.7955, 0]}, "method": {"name": "HSE06 supercell at one k-point, with the atoms held where r²SCAN left them after a search in PBEsol, and corrected for its size", "program": "VASP 6.6.1, with our DFT code for the band gap and the permittivities, and pydefect 0.10.1 for the correction", "known_error": "Seven anion vacancies' levels were 0.5 eV from measured ones on average."}, "structure": {"cell": {"a": 12.473, "b": 5.562, "c": 5.561, "beta": 116.28}, "sites": [["Be", "4c", 0.1214, 0, 0.3804], ["Sn", "4c", 0.1241, 0.4876, 0.87], ["As", "2a", 0, 0.7955, 0], ["As", "4c", 0.2499, 0.7439, 0.6952], ["P", "2b", 0, 0.1954, 0.5]], "relaxed_in": "r²SCAN", "starting_structure": "a calculated one from the Open Quantum Materials Database"}, "values": {"host_band_gap_eV": 1.36, "stable_charges": [1, 0, -1], "transition_levels": [{"charges": "+1/0", "above_valence_band_eV": 0.63, "below_conduction_band_eV": 0.73}, {"charges": "0/-1", "above_valence_band_eV": 0.89, "below_conduction_band_eV": 0.47}]}, "ground_state": {"method": "r²SCAN", "program": "our DFT code", "energy_above_hull_meV_per_atom": 3, "magnetic_order": "none"}, "notes_on_the_results": {"notes": ["Charges from +3 to −1 were calculated, in a supercell of 48 atoms whose images lie 10.4 Å apart. There, at one mean-value k-point, away from Γ, VASP relaxed 13 defect structures with PBEsol, and then, with r²SCAN, the best at each charge that the defect held. A relaxation stops, often at its first step in the second functional, once it is predicted to gain under 4 meV more in the first or 8 meV in the second, and that gain is counted. One that runs out of steps may have up to 50 meV left. The size correction (after Kumagai and Oba) uses a static permittivity of 12.8 to 13.1 by axis. Of two sites it is on the one that is lowest at a charge of +3, by 0.01 eV in PBEsol. Its other charges were started only there, and on another site its levels may differ.", "VASP then ran HSE06 on three of the defect's structures and on the perfect cell, with the atoms held. Those are the states that were stable in r²SCAN or might become so, and the hybrid hasn't tested any other charge. The valence-band top is the perfect cell's highest level, moved by r²SCAN's step from its k-point to the true top, and the gap of 1.4 eV is HSE06's by our DFT code. These values leave out spin–orbit coupling, which narrows the ground state's gap by 0.09 eV.", "As the Fermi level rises through the gap, the defect's charge goes from +1 to 0, then −1. (+1/0) lies 0.63 eV above the valence-band top and 0.73 eV below the conduction-band bottom. (0/−1) lies 0.89 eV above the valence-band top and 0.47 eV below the conduction-band bottom.", "Counting from the valence-band top, the study from r²SCAN's energies, in the same gap, has (+1/0) at 0.57 eV; (0/−1) at 0.88 eV.", "At a charge of +1, its 2 nearest Be (at first 2.29 Å away) move about 0.45 Å outwards, and its 2 nearest Sn (at first 2.62 Å away) move about 0.3 Å inwards. At a charge of 0, with one unpaired electron and 69% of the atoms' spin on two Sn and two As, its 2 nearest Be (at first 2.29 Å away) move about 0.4 Å outwards, and its 2 nearest Sn (at first 2.62 Å away) move about 0.35 Å inwards. At a charge of −1, its 2 nearest Be (at first 2.29 Å away) move about 0.4 Å outwards, and its 2 nearest Sn (at first 2.62 Å away) move about 0.4 Å inwards.", "The remaining notes are on the crystal's structure and ground state.", "At its size, the gap in r²SCAN is typically 20 to 40% too narrow, by our tests, and can be under half the real one."]}, "run_times": {"this_property": ["Our DFT code, r²SCAN single point (8 atoms, 48 k-points): 5 s on 4 vCPUs (AMD EPYC 9R45).", "Our DFT code, HSE06 single point with band energies (8 atoms, 5×5×5 k-mesh, bands at 3 k-points): 2.9 min on 16 vCPUs (AMD EPYC).", "Our DFT code, r²SCAN single point with band energies (8 atoms, 135 k-points, bands at 4 k-points): 10 s on 4 vCPUs (Intel Xeon 6975P-C).", "Our DFT code, r²SCAN DFPT Γ-point phonons, permittivity and Born charges with their ground state (8 atoms, 128 k-points, 432-point k-mesh for the density and further k-points of its own for the field's response): 55 s on 16 vCPUs (AMD EPYC).", "pydefect, finite-size charge corrections, 14 runs: 2 to 3 s each on 4 vCPUs, summing to 29 s.", "Its runs, timed or not, include those on the perfect crystal, and the semilocal search for the defect's structures."]}}